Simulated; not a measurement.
{"formula": "AgInF6", "space_group": "R-3", "property": "orbital make-up of the electronic states", "method": {"name": "r²SCAN, with Löwdin's projections of the states", "program": "our DFT code", "known_error": "In our tests on 61 crystals, our DFT code and VASP agreed within 0.05 eV on a centre and 1 point on a share nine times in ten, but another choice of orbitals often changes a share by 10 to 60% of itself, and typically moves a centre by 0.1 eV, or by 0.3 for an early metal's d and 0.7 for a metal's p."}, "notes": ["Our DFT code projects the states on free atoms' orbitals, made orthogonal by Löwdin's method, and our own script averages over energy, so counts and shares are approximate.", "A shell's centre is the mean energy of the middle 80% of its filled states, over all its element's atoms, and its marks are the means around their 10% and 90% points. Its count includes its share of the bonds, so a formally empty shell has one too.", "What a shell has below the lowest energy that is counted, as in the 2s bands of N, O and F, is left out, so its count can be short.", "Energies are from the valence-band top, and states are counted down to −12 eV, or −17 for In 5s. A shell may have gaps between its marks, so its centre is a mean and needn't be a level. Weight in a distant band can pull a mark far out, and the centre too.", "The shares of the highest filled and the lowest empty state are means over any states that are degenerate with them. Those within 0.3 eV can differ, since a flatter band nearby can outweigh that state.", "The rest of the states lies in shells that aren't named, such as most elements' outer s, or in no orbital, as between the atoms. Most metals' empty p shells aren't projected on, so their neighbours' counts and shares take in part of that weight.", "These states are calculated without spin–orbit coupling, which would split In 5p.", "The remaining notes are on the crystal's structure and ground state.", "r²SCAN can choose the wrong magnetic order, or give one to a crystal that really has none."], "caution": "The crystal's structure or ground state is in some doubt; see the notes after the results.", "structure": {"cell": {"a": 5.139, "c": 14.564}, "sites": [["Ag", "3a", 0, 0, 0], ["In", "3b", 0, 0, 0.5], ["F", "18f", 0.0025, 0.3459, 0.7504]], "relaxed_in": "r²SCAN", "starting_structure": "a calculated one from the Alexandria database"}, "values": {"filled_shells": {"Ag 4d": {"electrons_per_atom": 8.9, "centre_eV": -3.34, "lower_mark_eV": -5.4, "upper_mark_eV": -0.6}, "In 5s": {"electrons_per_atom": 0.4, "centre_eV": -4.9, "lower_mark_eV": -6.1, "upper_mark_eV": -2.2}, "In 5p": {"electrons_per_atom": 0.5, "centre_eV": -3.17, "lower_mark_eV": -5.0, "upper_mark_eV": -1.6}, "F 2p": {"electrons_per_atom": 5.6, "centre_eV": -2.23, "lower_mark_eV": -4.6, "upper_mark_eV": -0.9}}, "shares_within_0.3_eV_of_the_valence_band_top_percent": {"F 2p": 61, "Ag 4d": 35, "In 5p": 1, "the rest": 3}, "shares_within_0.3_eV_of_the_conduction_band_bottom_percent": {"Ag 4d": 49, "F 2p": 46, "In 5p": 1, "In 5s": 1, "the rest": 3}, "shares_of_the_highest_filled_state_percent": {"F 2p": 61, "Ag 4d": 35, "In 5p": 1, "the rest": 3}, "shares_of_the_lowest_empty_state_percent": {"Ag 4d": 49, "F 2p": 46, "In 5s": 2, "the rest": 3}}, "ground_state": {"method": "r²SCAN", "program": "our DFT code", "energy_above_hull_meV_per_atom": 41, "magnetic_order": "antiferromagnetic"}, "notes_on_the_results": {"notes": ["The remaining notes are on the crystal's structure and ground state.", "Without a U, the gap in r²SCAN of a compound with moments on an open d shell can be several times too narrow."]}, "run_times": {"this_property": ["Our DFT code, r²SCAN single point with density of states (16 atoms, 6×6×6 k-mesh, 13×13×13 k-mesh for the density of states, spin-polarised): 71 s on 16 vCPUs (AMD EPYC)."]}}